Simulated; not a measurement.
{"formula": "Sc3AuZn", "space_group": "Cmcm", "property": "plasma frequency and Fermi velocity", "method": {"name": "r²SCAN", "program": "The DFT code and BoltzTraP2 26.3.1", "known_error": "In our tests on 28 metals, its plasma frequencies missed the measured ones by 13% in the median and were mostly too high, most of all in the magnets Fe and FeSn, at 1.7 and 2.6 times the measured."}, "notes": ["BoltzTraP2 interpolated the bands from 1680 irreducible k-points. The sums over the Fermi surface are at 300 K, without spin–orbit coupling. The plasma frequency is Drude's, unscreened. All electrons are taken to have one mean free path λ, which isn't calculated. Correlations that make electrons heavier are left out.", "These are the figures of the magnetic order that is given, and can change much with that order.", "The remaining notes are on the crystal's structure and ground state.", "r²SCAN can give a metal moments that are too large, or that the real one lacks, and can choose the wrong order."], "values": {"plasma_frequency_eV": 2.66, "rms_fermi_velocity_1e5_m_per_s": 3.03, "resistivity_times_mean_free_path_1e-16_ohm_m2": 23.5, "lowest_plasma_frequency_eV": 1.23, "highest_plasma_frequency_eV": 3.19, "resistivity_times_mean_free_path_along_best_axis_1e-16_ohm_m2": 17.1, "resistivity_times_mean_free_path_along_worst_axis_1e-16_ohm_m2": 74.3}, "structure": {"cell": {"a": 4.766, "b": 17.737, "c": 4.762}, "sites": [["Sc", "4c", 0, 0.0614, 0.25], ["Sc", "4c", 0, 0.2498, 0.25], ["Sc", "4c", 0, 0.4376, 0.25], ["Au", "4c", 0, 0.6556, 0.25], ["Zn", "4c", 0, 0.8486, 0.25]], "relaxed_in": "r²SCAN", "starting_structure": "a calculated one from the Alexandria database"}, "ground_state": {"method": "r²SCAN", "program": "dft", "energy_above_hull_meV_per_atom": 85, "magnetic_order": "antiferromagnetic"}, "notes_on_the_results": {"notes": ["The plasma frequency is 3.19 eV along c, 3.08 along a and 1.23 along b, with a root mean square of 2.66. On their own k-mesh, these sums have 0.59 states per eV and atom at the Fermi level.", "The resistivity times λ is 17.1 × 10⁻¹⁶ Ω m² along c, 18.0 along a and 74.3 along b, with a harmonic mean of 23.5."]}, "run_times": {"this_property": ["r²SCAN single point with band energies, 13 runs (20 atoms, 224 k-points, spin-polarised): from 59 s (bands at 48 k-points) to 3.2 min (bands at 320 k-points) on 16 vCPUs (AMD EPYC), summing to 26 min.", "BoltzTraP2, band interpolation and Boltzmann transport, 5 runs (20 atoms): from 4 s (28 bands, 48 irreducible k-points) to 20 s (32 bands, 1,680 irreducible k-points) on 4 vCPUs (Intel Xeon), summing to 39 s.", "Together these used 6.9 vCPU-hours."]}}